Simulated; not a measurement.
{"formula": "Ca2VO3(AsO4)", "space_group": "Cm", "property": "second-order optical susceptibility", "method": {"name": "r²SCAN perturbation theory to third order, for the electrons at low frequency with the ions held", "program": "The DFT code, with our own scripts for the figures over directions", "known_error": "In our tests on 17 crystals with gaps over 1.5 eV in r²SCAN, a main entry was typically 15% from the one measured with infrared light and at worst 3 times it, in NaNO₂, and small entries were far rougher."}, "notes": ["The response has local fields but no excitons, and keeps r²SCAN's own gap, which is about 4.0 eV on its k-mesh, though a mesh can miss the band edges.", "d is half of χ⁽²⁾, in Voigt's notation with x along a, y along b and z normal to both. Symmetry, and Kleinman's at low frequency, gives the entries that aren't listed, and all change sign in the inverted crystal.", "A powder's d is Kurtz and Perry's root mean square over orientations, which ignores phase matching. The largest d is a size, without its sign.", "Miller's ratio is the powder's d over the cube of the mean linear susceptibility.", "A direction in square brackets is a lattice vector's.", "The remaining notes are on the crystal's structure and ground state.", "In our tests on thirteen oxides of pentavalent V, the gap in r²SCAN was from 13% narrower than the measured one to 30% wider, and more often wider."], "structure": {"cell": {"a": 7.16, "b": 9.282, "c": 4.926, "beta": 101.98}, "sites": [["Ca", "4b", 0, 0.1941, 0], ["V", "2a", 0.281, 0, 0.5876], ["As", "2a", 0.731, 0, 0.408], ["O", "2a", 0.1169, 0, 0.2874], ["O", "2a", 0.5083, 0, 0.4936], ["O", "2a", 0.8846, 0, 0.713], ["O", "4b", 0.2392, 0.3496, 0.2229], ["O", "4b", 0.2633, 0.1491, 0.777]], "relaxed_in": "r²SCAN", "starting_structure": "a calculated one from the Open Quantum Materials Database"}, "values": {"powder_d_pm_per_V": 3.55, "largest_d_with_pump_and_harmonic_polarised_alike_pm_per_V": 8.51, "light_polarised_for_that_d": "along [2 0 −1]", "d_pm_per_V": {"d11": 7.5, "d31": -2.4, "d32": 0.48, "d33": -0.32, "d12": -0.09, "d13": 0.04}, "refractive_indices_for_light_polarised": {"along b": 1.756, "at θ = 4° from z and φ = 180° from x": 1.768, "at θ = 86° from z and φ = 0° from x": 1.808}, "miller_ratio_pm_per_V": 0.352}, "ground_state": {"method": "r²SCAN", "program": "dft", "energy_above_hull_meV_per_atom": 0, "magnetic_order": "none"}, "run_times": {"this_property": ["r²SCAN DFPT Raman tensors and χ⁽²⁾ with their ground state (11 atoms, 36 k-points, further k-points of its own for the field's response): 51 s on 16 vCPUs (AMD EPYC)."]}}